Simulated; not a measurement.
{"formula": "Pb2TcF8", "space_group": "C2/m", "property": "orbital make-up of the electronic states", "method": {"name": "r²SCAN, with Löwdin's projections of the states", "program": "our DFT code", "known_error": "In our tests on 61 crystals, our DFT code and VASP agreed within 0.05 eV on a centre and 1 point on a share nine times in ten, but another choice of orbitals often changes a share by 10 to 60% of itself, and typically moves a centre by 0.1 eV, or by 0.3 for an early metal's d and 0.7 for a metal's p."}, "notes": ["Our DFT code projects the states on free atoms' orbitals, made orthogonal by Löwdin's method, and our own script averages over energy, so counts and shares are approximate.", "A shell's centre is the mean energy of the middle 80% of its filled states, over all its element's atoms, and its marks are the means around their 10% and 90% points. Its count includes its share of the bonds, so a formally empty shell has one too.", "What a shell has below the lowest energy that is counted, as in the 2s bands of N, O and F, is left out, so its count can be short.", "Energies are from the valence-band top, and states are counted down to −12 eV, or −17 for Pb 6s. A shell may have gaps between its marks, so its centre is a mean and needn't be a level. Weight in a distant band can pull a mark far out, and the centre too.", "The shares of the highest filled and the lowest empty state are means over any states that are degenerate with them. Those within 0.3 eV can differ, since a flatter band nearby can outweigh that state.", "The rest of the states lies in shells that aren't named, such as most elements' outer s, or in no orbital, as between the atoms. Most metals' empty p shells aren't projected on, so their neighbours' counts and shares take in part of that weight.", "These states are calculated without spin–orbit coupling, which would split Pb 6p.", "The remaining notes are on the crystal's structure and ground state.", "r²SCAN can choose the wrong magnetic order, or give one to a crystal that really has none."], "caution": "The crystal's structure or ground state is in some doubt; see the notes after the results.", "structure": {"cell": {"a": 10.436, "b": 7.655, "c": 4.773, "beta": 108.97}, "sites": [["Pb", "4i", 0.3429, 0, 0.6547], ["Tc", "2a", 0, 0, 0], ["F", "4i", 0.12, 0, 0.7686], ["F", "4i", 0.4182, 0, 0.1849], ["F", "8j", 0.1171, 0.1793, 0.2474]], "relaxed_in": "r²SCAN", "starting_structure": "a calculated one from the Alexandria database"}, "values": {"filled_shells": {"Pb 6s": {"electrons_per_atom": 1.9, "centre_eV": -5.11, "lower_mark_eV": -7.6, "upper_mark_eV": -1.3}, "Pb 6p": {"electrons_per_atom": 0.6, "centre_eV": -4.24, "lower_mark_eV": -6.1, "upper_mark_eV": -1.9}, "Tc 4d": {"electrons_per_atom": 4.5, "centre_eV": -3.19, "lower_mark_eV": -6.4, "upper_mark_eV": 0.0}, "F 2p": {"electrons_per_atom": 5.6, "centre_eV": -3.88, "lower_mark_eV": -6.0, "upper_mark_eV": -2.4}}, "shares_within_0.3_eV_of_the_valence_band_top_percent": {"Tc 4d": 62, "F 2p": 35, "Pb 6s": 1, "Pb 6p": 1, "the rest": 1}, "shares_within_0.3_eV_of_the_conduction_band_bottom_percent": {"Tc 4d": 81, "F 2p": 16, "Pb 6p": 2, "the rest": 1}, "shares_of_the_highest_filled_state_percent": {"Tc 4d": 61, "F 2p": 36, "Pb 6s": 1, "the rest": 1}, "shares_of_the_lowest_empty_state_percent": {"Tc 4d": 83, "F 2p": 14, "Pb 6p": 3, "the rest": 1}}, "ground_state": {"method": "r²SCAN", "program": "our DFT code", "energy_above_hull_meV_per_atom": 0, "magnetic_order": "antiferromagnetic"}, "notes_on_the_results": {"notes": ["The remaining notes are on the crystal's structure and ground state.", "Without a U, the gap in r²SCAN of a compound with moments on an open d shell can be several times too narrow."]}, "run_times": {"this_property": ["Our DFT code, r²SCAN single point with density of states (22 atoms, 48 k-points, 486-point k-mesh for the density of states, spin-polarised): 66 s on 16 vCPUs (Intel Xeon)."]}}